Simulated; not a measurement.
{"formula": "YPt2Al3", "space_group": "P6/mmm", "property": "relaxed structure and formation energy", "method": {"name": "r²SCAN", "program": "our DFT code", "known_error": "On alloys and other crystals with few anions or none in our tests, it missed measured formation enthalpies by 0.05 eV per atom and volumes by 1.5% on average. Its competing phases and elements may have used any of our builds. Put on one zero, their energies agreed within 0.13 meV per atom in nine of ten, but about one magnetic run in fifty ended in another state."}, "notes": ["A learned potential took the relaxation's first steps, and DFT finished it. No distortion of lower symmetry was looked for, except any that an order of spins or orbitals brings, so the crystal may be unstable against one.", "The values with spin–orbit coupling rest on a further run, with no atom moved. All the others leave it out. In our tests on six compounds, our DFT code and VASP differed by 0.01 eV per atom on average in the coupling's effect on the formation energy.", "The hull is built from a list of measured and predicted phases of these elements, in the same method. Most of those were relaxed by a learned potential and then loosely by DFT, which in a few left the potential's cell as it was.", "In our tests the cohesive energies of 22 transition metals missed by 0.4 eV per atom on average, and a compound carries its elements' errors in proportion.", "The states at the Fermi level are averaged over about 0.1 eV.", "A label such as Y1 counts that element's sites, in the structure's order.", "The formation energy is relative to hcp Y (ferromagnetic in r²SCAN, unlike the real metal; the moments lower that metal by about 40 meV per Y atom), fcc Pt and fcc Al.", "Our list of phases has no other structure of this formula, so none was compared."], "structure": {"cell": {"a": 9.329, "c": 4.201}, "sites": [["Y", "1a", 0, 0, 0], ["Y", "2d", "1/3", "2/3", 0.5], ["Pt", "6l", 0.1853, 0.3706, 0], ["Al", "3f", 0.5, 0, 0], ["Al", "6k", 0.3016, 0, 0.5]], "relaxed_in": "r²SCAN", "before_relaxation": {"source": "a guess, made by putting other elements into another crystal's structure, and relaxing or resizing it with learned potentials", "space_group": "P6/mmm", "cell": {"a": 9.356, "c": 4.206}, "sites": [["Y", "1a", 0, 0, 0], ["Y", "2d", "1/3", "2/3", 0.5], ["Pt", "6l", 0.1854, 0.3708, 0], ["Al", "3f", 0.5, 0, 0], ["Al", "6k", 0.3038, 0, 0.5]]}}, "values": {"formation_energy_eV_per_atom": -1.118, "energy_above_hull_meV_per_atom": 22, "cohesive_energy_eV_per_atom": 5.49, "band_gap_eV": 0.0, "states_at_fermi_level_per_eV_per_atom": 0.33, "unenhanced_sommerfeld_coefficient_mJ_per_K2_per_mol_of_atoms": 0.78, "density_g_per_cm3": 8.81, "volume_Å3_per_atom": 17.59, "magnetic_order": "none", "formation_energy_with_spin_orbit_eV_per_atom": -1.103, "band_gap_with_spin_orbit_eV": 0.0, "states_at_fermi_level_with_spin_orbit_per_eV_per_atom": 0.33, "dimensions_of_bonding": 3, "is_polar": false, "nearest_neighbours_Å": {"Pt–Al": 2.56, "Y–Pt": 2.99}, "neighbours": {"Y1": "6 Pt at 2.99 Å and 12 Al at 3.51 Å", "Y2": "6 Pt at 3.18 Å and 12 Al (6 at 3.27 and 6 at 3.42 Å)", "Pt": "6 Al (2 at 2.56 and 4 at 2.59 Å), 2 Pt at 2.99 Å and 3 Y (1 at 2.99 and 2 at 3.18 Å)", "Al1": "4 Pt at 2.56 Å, 4 Al at 2.80 Å and 4 Y at 3.42 Å", "Al2": "4 Pt at 2.59 Å, 4 Al (2 at 2.80 and 2 at 2.81 Å) and 4 Y (2 at 3.27 and 2 at 3.51 Å)"}, "lowest_mixture_of_other_formulas": [{"formula": "Y3Pt5Al6", "space_group": "Immm", "share_of_atoms": 0.543, "formation_energy_eV_per_atom": -1.199, "structure_is_from": "our own calculations"}, {"formula": "YPt3Al5", "space_group": "Pnma", "share_of_atoms": 0.314, "formation_energy_eV_per_atom": -1.104, "structure_is_by_analogy": true}, {"formula": "Y4Pt9Al24", "space_group": "P-1", "share_of_atoms": 0.143, "formation_energy_eV_per_atom": -0.993, "structure_is_by_analogy": true}], "energy_above_that_mixture_meV_per_atom": 22}, "measured": ["Measured on YPt2Al3 (YPt2Al3 type, Cmmm): density 8.93 g/cm³ (single crystal, X-ray density, single-crystal XRD)."], "notes_on_the_results": {"notes": ["The relaxed crystal is itself among the listed phases, one built by analogy with a form of YNi₂Al₃.", "No lower state came from starting with parallel or opposed spins."]}, "run_times": {"relaxation_and_ground_state": ["The learned potential PET-MAD, first guess at the structure, which DFT may not use (18 atoms): 20 s on 4 vCPUs (Intel Xeon).", "Our DFT code, r²SCAN single point, 9 runs (18 atoms): from 15 s (160 k-points, light settings) to 76 s (144 k-points, spin-polarised, light settings) on 4 vCPUs (Intel Xeon), summing to 6.0 min.", "Our DFT code, r²SCAN single point, 3 runs (36 atoms, spin-polarised, light settings): from 28 s (80 k-points) to 3.2 min (72 k-points) on 16 vCPUs (Intel Xeon), summing to 4.2 min.", "Our DFT code, r²SCAN relaxation (18 atoms, 144 k-points, 5 steps): 12 s on 16 vCPUs (Intel Xeon).", "Our DFT code, r²SCAN single point with band energies (18 atoms, 250 k-points, bands at 92 k-points): 22 s on 16 vCPUs (Intel Xeon).", "Our DFT code, r²SCAN single point with density of states (18 atoms, 112 k-points, 896-point k-mesh for the density of states): 11 s on 16 vCPUs (Intel Xeon).", "Our DFT code, r²SCAN+SOC single point with density of states (18 atoms, 112 k-points, 896-point k-mesh for the density of states): 58 s on 16 vCPUs (Intel Xeon).", "Together these used 2.0 vCPU-hours."]}}